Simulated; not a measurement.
{"formula": "AgNi2CoF8", "space_group": "Cmmm", "property": "electric field gradients and quadrupole couplings", "method": {"name": "r²SCAN+U (U = 2.4 eV on Ni and 2.3 eV on Co)", "program": "our DFT code", "known_error": "In our tests on 74 crystals, none a known magnet or with a U, 83 quadrupole couplings lay typically 10% from the measured ones, but small ones can be far off, and in four salts with nearly degenerate d orbitals Fe's Mössbauer splittings were mostly 1.6 to 3 times too large."}, "notes": ["The gradients are for atoms at rest. Vzz is the tensor's principal value of largest size. A coupling is the size of eQVzz/h, for the isotope's tabulated quadrupole moment Q (Stone, IAEA, INDC(NDS)-0833, 2021). A site's number counts its element's sites in the structure's order.", "The gradient at Ni is less sure than the known error says. In our repeats of gradients over 0.3 × 10²¹ V/m² that passed our other checks, our DFT code's and VASP's sizes differed by over a quarter at 17 of 48 sites of Ni and 12 of 44 of Ir, against 4% of all others.", "The gradients are those of the magnetic state, whose order, uneven filling of the orbitals or slight distortion can give a site a gradient or an asymmetry that the structure's symmetry forbids. Where it makes a site's atoms differ, the largest is given. An NQR line leaves out the hyperfine field of that order, which would split it.", "The remaining notes are on the crystal's structure and ground state.", "r²SCAN+U can choose the wrong magnetic order, or give one to a crystal that really has none."], "caution": "Some of these results are doubtful; see the notes after them.", "values": {"sites": {"Ag": {"Vzz_1e21_V_per_m2": 21.9, "asymmetry": 0.07}, "Ni": {"Vzz_1e21_V_per_m2": -4.28, "asymmetry": 0.03, "isotope": "61Ni", "quadrupole_coupling_size_MHz": 16.8, "highest_NQR_line_MHz": 8.38}, "Co": {"Vzz_1e21_V_per_m2": -10.7, "asymmetry": 0.05, "Vzz_axis": "along c", "isotope": "59Co", "quadrupole_coupling_size_MHz": 108, "highest_NQR_line_MHz": 23.2}, "F1": {"Vzz_1e21_V_per_m2": -10.3, "asymmetry": 0.55}, "F2": {"Vzz_1e21_V_per_m2": -9.13, "asymmetry": 0.28}, "F3": {"Vzz_1e21_V_per_m2": -8.51, "asymmetry": 0.92}}}, "structure": {"cell": {"a": 6.67, "b": 6.694, "c": 6.491}, "sites": [["Ag", "2a", 0, 0, 0], ["Ni", "4l", 0, 0.5, 0.2586], ["Co", "2d", 0, 0, 0.5], ["F", "4g", 0.3169, 0, 0], ["F", "4h", 0.3048, 0, 0.5], ["F", "8n", 0, 0.2067, 0.2769]], "relaxed_in": "r²SCAN+U (U = 2.4 eV on Ni and 2.3 eV on Co)", "starting_structure": "a calculated one from the Alexandria database"}, "ground_state": {"method": "r²SCAN+U", "program": "our DFT code", "energy_above_hull_meV_per_atom": 36, "magnetic_order": "ferrimagnetic"}, "notes_on_the_results": {"notes": ["By Löwdin's projections, Co's d orbitals hold 7.09 electrons, and dxy + dx²−y² − (dxz + dyz)/2 − dz² is −0.38, with z along the axis of Vzz. These counts move charge from anions to cations, so they compare only between sites with like neighbours, and to about 0.03 electron. A positive imbalance makes Vzz more positive, but uneven p orbitals, which aren't counted, often outweigh it.", "Where the asymmetry is near 1, Vzz's sign and axis say little.", "The remaining notes are on the crystal's structure and ground state.", "The electrons with a U may settle in several states, and this is the lowest that a search found in this cell.", "The crystal has moments on Ag, which has no U, and in our tests on such compounds so narrow a gap in r²SCAN+U was typically a seventh of HSE06's."]}, "run_times": {"this_property": ["Our DFT code, r²SCAN+U single point with electric field gradients, 2 runs (12 atoms, spin-polarised): 32 s (640 k-points) and 70 s (1,280 k-points) on 16 vCPUs (AMD EPYC).", "Our DFT code, r²SCAN+U single point (12 atoms, 640 k-points, spin-polarised): 32 s on 16 vCPUs (AMD EPYC).", "Together these used 36 vCPU-minutes."]}}